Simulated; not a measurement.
{"material": "amorphous SiO₂/largely crystalline HfO₂ with an oxide layer of Na", "family": "dipole layers between amorphous silica and largely crystalline hafnia", "design": {"dopant": "Na", "codopant": null, "share": 50}, "added_cations_1e14_per_cm2": {"Na": 7.26}, "method": "Learned potentials made this structure. NEP89 quenched the two films, and PET-MAD relaxed them, and then, with every mass set to 25 u, melted the middle of the stack at 5000 K, held it at 3200 K for 4.5 ps, cooled it to 1400 K in 9 ps and then to 100 K, and relaxed it. r²SCAN at 500 eV (PAW, Γ point, dipole correction) then relaxed it for up to 12 steps, towards 0.12 eV/Å. Atoms tagged 0 stayed where the potentials put them, and those tagged 2 moved as one body. The undoped stacks' and crystalline oxides' values were calculated beforehand in the DFT code, with the same PAW files. A threshold shift is the vacuum step of a blank, which is the same stack with a layer of HfO₂, less this stack's.", "check_against_measurements": "This method missed its check: for six elements, differences between mean shifts were 0.32 V off, where 0.25 was allowed and predicting no change gives 0.44. That supports a large change's direction, and not its size. The other quantities are unchecked. No measured shift was compared for Na.", "limits": "There is no silicon channel, gate metal or fixed charge, and the layer was put at the interface by hand. The potentials have no explicit long-range electrostatics. PET-MAD's energies favour large dipoles more than r²SCAN's do, so it probably exaggerates differences between layers. The slab's free faces can set its gap. The melt's height is fixed by an assumed volume for each oxide, which the added thickness mostly repeats.", "note": "This is one small glass. Its step scatters from glass to glass by 0.6 to 1.2 V, depending on the layer, so only the mean of many is a prediction. A state's shares are as the DFT code divides it among the atoms, and another division would give other shares.", "zero_of_the_shifts": "The blank only adds HfO₂ to HfO₂, which should shift nothing, yet its vacuum step lies 0.26 ± 0.05 V from that of the stack with no layer, for an unknown cause. So the zero of these shifts is unsure by about that much, and those from the blank were mostly more negative than the measured ones.", "threshold_shift_of_all_cells_V": {"mean": -1.595, "standard_error": 0.097, "cells": 127, "mean_from_the_stack_with_no_layer": -1.33}, "r2SCAN": {"vacuum_step_hafnia_less_silica_eV": -0.629, "slab_gap_eV": 4.22, "highest_filled_state_shares": {"O": 0.93, "Si": 0.05, "Hf": 0.01, "Na": 0.02}, "lowest_empty_state_shares": {"O": 0.43, "Si": 0.0, "Hf": 0.57, "Na": 0.0}, "threshold_shift_V": -0.321, "largest_force_left_eV_per_angstrom": 0.679, "dopants": {"Na": {"effective_coordination_number": 4.43, "oxygen_bond_angstrom": 2.421, "share_of_its_oxygens_on_Si": 0.64, "share_of_its_oxygens_on_Hf": 0.46}}, "Si_O_Si_bridges": 44, "oxygens_on_one_Si": 8, "O_O_bonds": 0}, "structure_from_the_learned_potentials": {"cell_angstrom": [10.5, 10.5, 28.0], "elements": "O O O O Si O O Si O O O Si O O Si O O Si O O O O O O O O O O Si O Si O Si O O Si O Si O O O O Si O Si O O Si O O Si Si Si O O Si O O O O O Si Si O Si Si O Si Si Si O O O O O O O O O O Hf Hf Hf Hf Hf O Hf O O Hf Hf O O O O O O O O Hf O O O Hf Hf O Hf O O Hf Hf O Hf O O Hf O O O O O O Hf O O Hf Hf Hf O O Hf Hf Hf O Hf O O O O O O O O O Na O Na Na Na O O Na Na Na Na O", "tags": "010000101011000010001100101101100111011101101010101010001111111000110110212121212221211122121222221122121221111222212111122112112111222211111221111111111111", "positions_angstrom": [[1.927, 1.31, 7.672], [4.895, 7.8, 9.455], [3.949, 4.829, 5.9], [0.362, 1.265, 5.551], [1.901, 1.433, 6.039], [4.692, 8.739, 5.416], [7.325, 5.011, 13.402], [2.369, 4.428, 6.03], [1.474, 2.605, 12.524], [0.579, 6.617, 7.474], [0.501, 6.383, 11.751], [3.84, 5.536, 13.404], [9.398, 4.539, 7.252], [5.057, 4.369, 8.101], [8.849, 8.543, 6.096], [2.846, 0.21, 5.524], [1.028, 10.374, 9.526], [0.757, 1.27, 8.788], [10.086, 7.746, 5.375], [2.122, 8.178, 5.895], [6.137, 6.706, 11.62], [5.17, 6.323, 13.946], [7.41, 8.107, 5.463], [7.438, 3.297, 8.477], [5.876, 3.898, 10.63], [5.612, 6.641, 6.71], [1.868, 8.454, 11.109], [0.017, 10.148, 12.123], [5.364, 5.053, 6.67], [9.263, 4.471, 11.707], [4.723, 3.238, 11.548], [6.166, 9.104, 7.534], [8.04, 3.655, 7.0], [9.894, 5.299, 14.258], [0.49, 4.913, 9.585], [8.844, 7.898, 9.273], [9.86, 1.13, 7.984], [2.11, 2.259, 11.15], [2.893, 0.814, 11.104], [3.326, 3.324, 10.697], [2.357, 2.89, 5.477], [9.912, 8.657, 10.116], [6.633, 6.496, 13.183], [6.804, 4.389, 6.189], [8.892, 4.472, 13.363], [1.598, 4.3, 7.486], [4.752, 9.692, 12.24], [5.981, 8.136, 6.227], [5.202, 1.718, 11.744], [1.528, 5.65, 5.276], [4.454, 0.322, 11.201], [9.491, 1.085, 6.396], [6.317, 4.287, 9.157], [8.904, 10.156, 5.945], [3.611, 9.394, 7.722], [0.962, 7.053, 5.957], [4.47, 4.076, 12.92], [9.074, 6.354, 9.765], [7.383, 8.285, 9.908], [0.95, 2.359, 9.955], [6.7, 5.854, 9.211], [6.24, 7.137, 10.091], [1.819, 7.247, 12.188], [8.875, 8.168, 7.67], [4.966, 9.235, 8.613], [0.256, 5.11, 7.99], [3.131, 6.246, 12.07], [10.048, 5.537, 10.779], [3.306, 9.262, 6.123], [0.61, 9.501, 10.814], [5.041, 10.453, 9.678], [8.444, 2.309, 6.176], [2.529, 6.688, 22.662], [0.923, 5.778, 16.867], [2.525, 1.439, 22.665], [2.462, 0.208, 19.096], [6.026, 9.128, 22.721], [2.48, 2.848, 18.676], [4.274, 1.478, 20.711], [3.047, 8.88, 15.874], [9.527, 5.317, 21.191], [4.277, 2.732, 22.295], [0.778, 7.98, 22.292], [9.362, 2.894, 16.014], [7.776, 7.981, 22.292], [8.344, 1.297, 16.371], [0.583, 6.625, 18.648], [9.656, 0.292, 19.074], [7.776, 1.481, 20.71], [0.777, 2.73, 22.293], [0.799, 1.692, 18.507], [2.527, 9.129, 22.724], [0.897, 3.087, 16.509], [0.778, 4.202, 20.904], [0.773, 1.48, 20.709], [2.527, 3.88, 22.722], [9.525, 6.685, 22.663], [7.774, 6.731, 20.708], [2.482, 5.548, 19.052], [1.898, 7.261, 15.687], [6.025, 6.687, 22.663], [9.527, 3.876, 22.716], [1.579, 8.268, 17.951], [2.529, 0.067, 21.196], [10.167, 9.368, 17.371], [6.026, 1.438, 22.665], [6.026, 5.317, 21.192], [7.596, 7.656, 13.646], [9.537, 5.316, 19.105], [7.522, 8.077, 18.732], [4.566, 2.082, 18.496], [7.776, 9.454, 20.905], [6.027, 0.067, 21.195], [9.527, 9.125, 22.716], [6.027, 3.879, 22.719], [7.838, 1.102, 18.336], [4.274, 6.728, 20.706], [8.038, 9.508, 17.504], [4.969, 8.263, 18.33], [6.099, 0.299, 19.112], [5.96, 5.303, 19.109], [4.276, 4.202, 20.905], [4.276, 7.979, 22.293], [0.803, 0.429, 17.004], [9.334, 2.759, 18.268], [7.777, 2.732, 22.293], [3.431, 9.56, 17.694], [7.793, 4.515, 18.348], [4.277, 9.452, 20.906], [4.318, 3.651, 17.141], [2.43, 4.296, 17.214], [4.386, 6.396, 18.544], [9.528, 0.067, 21.193], [0.78, 9.453, 20.906], [2.527, 5.317, 21.192], [7.776, 4.203, 20.904], [6.57, 2.772, 18.407], [7.516, 6.545, 17.63], [8.967, 2.934, 13.942], [9.566, 7.984, 18.825], [4.277, 0.748, 17.133], [9.527, 1.435, 22.665], [0.776, 6.728, 20.708], [10.473, 8.18, 15.826], [3.137, 9.764, 13.804], [3.482, 6.246, 16.825], [9.845, 8.528, 13.666], [9.921, 1.758, 12.269], [6.912, 9.362, 12.345], [8.017, 4.275, 16.405], [2.743, 5.422, 14.568], [1.193, 3.942, 14.135], [2.961, 5.319, 9.657], [8.699, 6.57, 15.644], [5.863, 4.121, 15.42], [1.692, 7.803, 13.679]]}, "structure_after_r2SCAN": {"cell_angstrom": [10.5, 10.5, 28.0], "elements": "O O O O Si O O Si O O O Si O O Si O O Si O O O O O O O O O O Si O Si O Si O O Si O Si O O O O Si O Si O O Si O O Si Si Si O O Si O O O O O Si Si O Si Si O Si Si Si O O O O O O O O O O Hf Hf Hf Hf Hf O Hf O O Hf Hf O O O O O O O O Hf O O O Hf Hf O Hf O O Hf Hf O Hf O O Hf O O O O O O Hf O O Hf Hf Hf O O Hf Hf Hf O Hf O O O O O O O O O Na O Na Na Na O O Na Na Na Na O", "tags": "010000101011000010001100101101100111011101101010101010001111111000110110212121212221211122121222221122121221111222212111122112112111222211111221111111111111", "positions_angstrom": [[1.927, 1.31, 7.672], [4.857, 7.774, 9.37], [3.949, 4.829, 5.9], [0.362, 1.265, 5.551], [1.901, 1.433, 6.039], [4.692, 8.739, 5.416], [7.087, 5.076, 13.173], [2.369, 4.428, 6.03], [1.45, 2.475, 12.545], [0.579, 6.617, 7.474], [0.463, 6.434, 11.636], [3.703, 5.345, 13.505], [9.398, 4.539, 7.252], [5.057, 4.369, 8.101], [8.849, 8.543, 6.096], [2.846, 0.21, 5.524], [1.039, 10.327, 9.437], [0.757, 1.27, 8.788], [10.086, 7.746, 5.375], [2.122, 8.178, 5.895], [5.86, 6.754, 11.614], [4.934, 6.27, 14.001], [7.41, 8.107, 5.463], [7.438, 3.297, 8.477], [5.841, 3.796, 10.605], [5.612, 6.641, 6.71], [1.896, 8.378, 10.991], [0.264, 10.174, 12.124], [5.364, 5.053, 6.67], [9.124, 4.561, 11.518], [4.704, 3.168, 11.558], [6.166, 9.104, 7.534], [8.04, 3.655, 7.0], [9.629, 5.841, 13.836], [0.516, 4.879, 9.567], [8.808, 7.948, 9.274], [9.86, 1.13, 7.984], [2.09, 2.211, 11.145], [2.881, 0.779, 11.046], [3.3, 3.274, 10.71], [2.357, 2.89, 5.477], [9.819, 8.736, 10.18], [6.337, 6.545, 13.175], [6.804, 4.389, 6.189], [8.703, 4.761, 13.147], [1.598, 4.3, 7.486], [4.492, 9.656, 12.331], [5.981, 8.136, 6.227], [5.168, 1.648, 11.77], [1.528, 5.65, 5.276], [4.443, 0.259, 11.241], [9.491, 1.085, 6.396], [6.311, 4.272, 9.175], [8.904, 10.156, 5.945], [3.611, 9.394, 7.722], [0.962, 7.053, 5.957], [4.449, 3.992, 12.92], [9.135, 6.389, 9.584], [7.341, 8.238, 9.91], [0.935, 2.338, 9.96], [6.679, 5.829, 9.302], [6.161, 7.144, 10.113], [1.783, 7.247, 12.155], [8.875, 8.168, 7.67], [4.966, 9.235, 8.613], [0.256, 5.11, 7.99], [2.95, 6.077, 12.225], [10.027, 5.581, 10.67], [3.306, 9.262, 6.123], [0.662, 9.481, 10.754], [5.05, 10.402, 9.719], [8.444, 2.309, 6.176], [2.105, 7.485, 22.339], [0.479, 6.648, 16.5], [2.1, 2.236, 22.342], [1.923, 0.998, 18.67], [5.602, 9.925, 22.398], [2.04, 3.671, 18.284], [3.85, 2.275, 20.388], [2.742, 9.894, 15.62], [9.103, 6.114, 20.867], [3.853, 3.528, 21.972], [0.354, 8.777, 21.969], [8.992, 3.282, 15.868], [7.351, 8.778, 21.969], [7.425, 2.108, 16.188], [0.171, 7.418, 18.342], [9.207, 0.987, 18.758], [7.352, 2.278, 20.387], [0.353, 3.527, 21.97], [0.33, 2.542, 18.19], [2.103, 9.926, 22.401], [0.392, 3.917, 16.369], [0.354, 4.999, 20.581], [0.349, 2.276, 20.386], [2.103, 4.676, 22.399], [9.101, 7.482, 22.34], [7.35, 7.527, 20.385], [2.042, 6.417, 18.713], [1.471, 8.3, 15.574], [5.601, 7.484, 22.339], [9.103, 4.673, 22.393], [1.072, 9.159, 17.547], [2.105, 0.864, 20.872], [9.619, 10.164, 17.041], [5.602, 2.235, 22.342], [5.602, 6.114, 20.868], [7.166, 7.74, 13.767], [9.179, 6.076, 18.779], [7.056, 8.683, 18.392], [4.058, 3.089, 18.334], [7.352, 10.25, 20.582], [5.603, 0.864, 20.872], [9.103, 9.922, 22.393], [5.603, 4.676, 22.396], [7.302, 1.789, 18.134], [3.85, 7.525, 20.382], [7.542, 10.19, 17.201], [4.544, 8.869, 17.896], [5.6, 0.94, 18.816], [5.698, 6.196, 18.85], [3.852, 4.998, 20.582], [3.852, 8.776, 21.969], [-0.264, 1.507, 16.514], [8.868, 3.441, 18.101], [7.353, 3.528, 21.97], [3.19, 10.45, 17.447], [7.438, 5.229, 18.046], [3.853, 10.248, 20.583], [3.955, 4.922, 17.271], [1.996, 5.146, 16.658], [3.97, 6.94, 18.104], [9.104, 0.864, 20.87], [0.356, 10.25, 20.583], [2.103, 6.113, 20.869], [7.352, 5.0, 20.58], [6.083, 3.555, 18.195], [7.23, 7.218, 17.23], [8.971, 3.269, 13.804], [9.13, 8.738, 18.493], [3.879, 1.751, 16.918], [9.103, 2.232, 22.342], [0.352, 7.525, 20.385], [10.016, 9.089, 15.388], [2.395, 10.435, 13.28], [2.959, 7.089, 16.352], [9.388, 8.339, 13.202], [9.827, 1.643, 12.413], [5.561, 9.343, 14.344], [7.758, 4.842, 16.137], [2.707, 4.915, 14.677], [0.858, 4.16, 13.751], [2.964, 5.196, 9.59], [8.602, 6.943, 15.453], [5.7, 3.81, 15.443], [1.603, 7.915, 13.602]]}, "run_times": ["melt and quench of 2 cells with the learned potential PET-MAD, 64 runs (156 atoms): 2,113 to 5,849 s each on 4 vCPUs (AMD EPYC, Intel Xeon).", "r²SCAN relaxation, 127 runs (156 atoms): 108 to 734 s each on 16 vCPUs (AMD EPYC, Intel Xeon).", "HSE06 single point, 4 runs (156 atoms): 373 to 751 s each on 16 vCPUs (AMD EPYC, Intel Xeon)."]}